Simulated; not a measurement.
{"material": "amorphous SiO₂/largely crystalline HfO₂ with an oxide layer of 75% Ta and 25% B", "family": "dipole layers between amorphous silica and largely crystalline hafnia", "design": {"dopant": "Ta", "codopant": "B", "share": 25}, "added_cations_1e14_per_cm2": {"B": 1.81, "Ta": 5.44}, "method": "Learned potentials made this structure. NEP89 quenched the two films, and PET-MAD relaxed them, and then, with every mass set to 25 u, melted the middle of the stack at 5000 K, held it at 3200 K for 4.5 ps, cooled it to 1400 K in 9 ps and then to 100 K, and relaxed it. r²SCAN at 500 eV (PAW, Γ point, dipole correction) then relaxed it for up to 12 steps, towards 0.12 eV/Å. Atoms tagged 0 stayed where the potentials put them, and those tagged 2 moved as one body. The undoped stacks' and crystalline oxides' values were calculated beforehand in the DFT code, with the same PAW files. A threshold shift is the vacuum step of a blank, which is the same stack with a layer of HfO₂, less this stack's.", "check_against_measurements": "This method missed its check: for six elements, differences between mean shifts were 0.32 V off, where 0.25 was allowed and predicting no change gives 0.44. That supports a large change's direction, and not its size. The other quantities are unchecked.", "limits": "There is no silicon channel, gate metal or fixed charge, and the layer was put at the interface by hand. The potentials have no explicit long-range electrostatics. PET-MAD's energies favour large dipoles more than r²SCAN's do, so it probably exaggerates differences between layers. The slab's free faces can set its gap. The melt's height is fixed by an assumed volume for each oxide, which the added thickness mostly repeats.", "note": "This is one small glass. Its step scatters from glass to glass by 0.6 to 1.2 V, depending on the layer, so only the mean of many is a prediction. A state's shares are as the DFT code divides it among the atoms, and another division would give other shares.", "zero_of_the_shifts": "The blank only adds HfO₂ to HfO₂, which should shift nothing, yet its vacuum step lies 0.26 ± 0.05 V from that of the stack with no layer, for an unknown cause. So the zero of these shifts is unsure by about that much, and those from the blank were mostly more negative than the measured ones. This layer's mean shift is negative from the blank and positive from the stack with no layer, so the calculation doesn't show which way it moves a threshold.", "threshold_shift_of_all_cells_V": {"mean": -0.189, "standard_error": 0.071, "cells": 127, "mean_from_the_stack_with_no_layer": 0.075}, "r2SCAN": {"vacuum_step_hafnia_less_silica_eV": -1.55, "slab_gap_eV": 4.037, "highest_filled_state_shares": {"O": 0.96, "Si": 0.0, "Hf": 0.04, "Ta": 0.0, "B": 0.0}, "lowest_empty_state_shares": {"O": 0.33, "Si": 0.0, "Hf": 0.12, "Ta": 0.54, "B": 0.01}, "threshold_shift_V": -0.09, "largest_force_left_eV_per_angstrom": 0.094, "dopants": {"B": {"effective_coordination_number": 2.95, "oxygen_bond_angstrom": 1.37, "share_of_its_oxygens_on_Si": 0.17, "share_of_its_oxygens_on_Hf": 0.67}, "Ta": {"effective_coordination_number": 5.1, "oxygen_bond_angstrom": 1.941, "share_of_its_oxygens_on_Si": 0.04, "share_of_its_oxygens_on_Hf": 0.74}}, "Si_O_Si_bridges": 45, "oxygens_on_one_Si": 6, "O_O_bonds": 0}, "HSE06_on_that_structure": {"vacuum_step_hafnia_less_silica_eV": -1.654, "slab_gap_eV": 5.146}, "structure_from_the_learned_potentials": {"cell_angstrom": [10.5, 10.5, 29.0], "elements": "O O Si O Si O Si O O O O Si O Si O O Si O O O O O O Si O O O O Si O O O Si Si Si O O Si O O Si O Si O O Si Si O O Si O Si Si O Si Si O O O O O O O O O O O Si O O Si Si O O Hf Hf O O O Hf Hf O O O O Hf Hf O Hf O Hf Hf O O O O O O O Hf Hf O O O O O O O O O Hf Hf O O O Hf Hf O O Hf O Hf O O O O Hf O Hf Hf O Hf Hf O O O O O Hf O Hf O O O O O O Ta O Ta Ta O O O O O O Ta O B O O O Ta O O O Ta B O", "tags": "00001100111011010101000000110000100001011011001110101111010001100100101011122122111212212221211121221111211112211212122221222111222112221212122111111111111111111111111111", "positions_angstrom": [[2.664, 7.051, 7.254], [5.564, 3.476, 7.726], [6.219, 0.589, 6.756], [2.446, 10.055, 8.666], [4.383, 3.914, 11.525], [5.425, 7.998, 11.714], [6.163, 3.412, 6.225], [1.375, 8.033, 5.221], [7.226, 8.909, 13.453], [6.726, 6.555, 9.893], [10.126, 6.984, 12.01], [8.824, 4.387, 7.043], [4.836, 3.556, 10.048], [5.672, 1.239, 11.973], [7.292, 1.156, 7.868], [9.295, 6.912, 9.564], [5.41, 6.345, 5.732], [4.142, 6.899, 9.7], [6.736, 7.254, 5.422], [0.196, 10.416, 9.857], [0.376, 8.959, 7.473], [8.032, 5.595, 7.723], [9.531, 3.603, 8.283], [0.558, 3.048, 8.305], [3.46, 4.846, 8.304], [6.916, 9.828, 6.021], [4.778, 2.571, 12.351], [5.76, 0.918, 10.346], [0.179, 8.973, 5.874], [4.008, 6.889, 5.038], [3.392, 2.081, 8.326], [5.607, 4.732, 5.408], [1.282, 4.077, 11.081], [7.649, 8.38, 6.213], [3.836, 6.4, 8.181], [9.908, 4.815, 5.903], [5.872, 1.86, 5.759], [9.549, 0.141, 10.977], [5.21, 6.528, 7.33], [1.111, 8.014, 9.864], [8.213, 2.554, 11.628], [7.77, 8.082, 7.824], [5.367, 6.704, 10.77], [0.89, 5.471, 10.379], [9.162, 8.438, 5.576], [3.307, 0.58, 7.703], [7.907, 6.79, 8.791], [9.588, 1.678, 11.584], [8.211, 4.063, 12.184], [0.934, 4.253, 5.797], [0.544, 3.769, 12.497], [4.21, 3.451, 8.589], [7.185, 1.152, 9.515], [5.137, 10.417, 12.763], [1.004, 9.352, 8.939], [5.679, 8.899, 13.055], [0.987, 2.714, 5.176], [4.895, 8.031, 14.244], [1.383, 4.032, 7.326], [1.86, 5.415, 5.164], [4.829, 0.07, 7.452], [1.092, 3.012, 9.845], [7.685, 2.598, 10.086], [2.594, 0.757, 6.248], [7.766, 3.491, 6.244], [7.165, 1.641, 12.494], [0.278, 0.039, 5.368], [2.464, 6.873, 5.634], [8.159, 10.498, 10.117], [0.528, 1.597, 7.557], [0.114, 6.882, 10.49], [1.073, 1.298, 6.027], [0.085, 0.116, 16.105], [5.662, 4.084, 14.861], [5.907, 5.022, 19.214], [2.479, 8.774, 23.542], [1.009, 8.777, 22.148], [5.77, 7.892, 17.676], [8.98, 8.785, 21.941], [2.481, 1.772, 23.541], [5.616, 8.754, 19.562], [5.042, 0.1, 20.307], [2.176, 7.018, 20.408], [1.334, 0.025, 23.962], [4.867, 3.527, 20.293], [2.48, 5.27, 23.539], [10.397, 3.523, 22.426], [10.353, 3.583, 20.24], [7.734, 5.275, 23.526], [3.778, 7.023, 23.911], [5.143, 7.024, 22.436], [0.612, 8.674, 16.467], [3.777, 0.023, 23.917], [9.453, 8.09, 17.609], [1.389, 2.133, 14.59], [9.629, 9.62, 12.204], [8.98, 1.774, 21.944], [1.36, 5.161, 18.319], [1.012, 5.273, 22.143], [5.141, 0.024, 22.438], [2.574, 5.142, 20.002], [3.49, 3.804, 16.549], [7.5, 6.15, 13.172], [7.668, 9.796, 16.537], [3.726, 8.778, 21.956], [9.449, 2.684, 15.339], [7.581, 8.93, 19.17], [6.051, 3.994, 17.55], [10.303, 0.055, 20.337], [6.255, 8.775, 22.142], [5.144, 3.523, 22.435], [8.936, 1.184, 16.501], [2.357, 3.033, 19.877], [6.258, 1.772, 22.149], [7.47, 4.143, 20.037], [10.399, 7.024, 22.424], [9.535, 8.812, 19.648], [9.03, 7.027, 23.894], [6.587, 0.022, 23.96], [7.732, 8.776, 23.527], [8.983, 5.276, 21.941], [2.366, 8.917, 19.938], [1.333, 3.524, 23.962], [9.029, 0.027, 23.904], [3.73, 1.771, 21.955], [0.897, 8.966, 18.637], [4.082, 8.347, 16.377], [5.301, 9.93, 16.173], [7.735, 1.773, 23.532], [10.395, 0.027, 22.429], [3.778, 3.52, 23.911], [9.036, 8.058, 13.259], [0.642, 1.78, 19.437], [6.258, 5.275, 22.141], [6.588, 3.528, 23.957], [1.336, 7.022, 23.957], [9.909, 6.968, 20.303], [9.028, 3.526, 23.897], [9.094, 5.094, 19.86], [3.729, 5.27, 21.955], [5.819, 6.048, 14.526], [1.011, 1.775, 22.147], [6.589, 7.026, 23.955], [5.448, 6.935, 20.305], [9.47, 1.698, 18.252], [4.31, 6.3, 15.943], [1.284, 4.854, 15.472], [5.161, 2.892, 16.298], [2.473, 9.688, 15.948], [2.575, 5.404, 16.882], [2.142, 1.116, 15.964], [3.767, 8.817, 18.571], [3.872, 5.497, 18.571], [1.625, 1.752, 17.612], [7.235, 6.748, 15.723], [6.717, 1.401, 16.203], [2.812, 4.149, 11.586], [0.25, 3.722, 14.393], [9.311, 4.989, 14.077], [6.487, 0.007, 16.282], [2.385, 0.526, 19.912], [10.09, 8.073, 14.905], [4.558, 1.839, 18.111], [7.622, 7.664, 17.276], [3.904, 1.558, 15.549], [7.76, 6.151, 18.474], [5.082, 5.405, 11.849], [3.913, 1.79, 19.802], [8.343, 5.055, 13.131], [2.164, 7.323, 16.638]]}, "structure_after_r2SCAN": {"cell_angstrom": [10.5, 10.5, 29.0], "elements": "O O Si O Si O Si O O O O Si O Si O O Si O O O O O O Si O O O O Si O O O Si Si Si O O Si O O Si O Si O O Si Si O O Si O Si Si O Si Si O O O O O O O O O O O Si O O Si Si O O Hf Hf O O O Hf Hf O O O O Hf Hf O Hf O Hf Hf O O O O O O O Hf Hf O O O O O O O O O Hf Hf O O O Hf Hf O O Hf O Hf O O O O Hf O Hf Hf O Hf Hf O O O O O Hf O Hf O O O O O O Ta O Ta Ta O O O O O O Ta O B O O O Ta O O O Ta B O", "tags": "00001100111011010101000000110000100001011011001110101111010001100100101011122122111212212221211121221111211112211212122221222111222112221212122111111111111111111111111111", "positions_angstrom": [[2.664, 7.051, 7.254], [5.564, 3.476, 7.726], [6.219, 0.589, 6.756], [2.446, 10.055, 8.666], [4.39, 4.044, 11.502], [5.476, 8.151, 11.514], [6.163, 3.412, 6.225], [1.375, 8.033, 5.221], [7.3, 9.006, 13.216], [6.719, 6.525, 9.84], [10.294, 6.974, 11.964], [8.824, 4.387, 7.043], [4.857, 3.662, 10.037], [5.656, 1.39, 11.905], [7.292, 1.156, 7.868], [9.278, 6.966, 9.588], [5.41, 6.345, 5.732], [4.117, 6.924, 9.686], [6.736, 7.254, 5.422], [0.154, 10.468, 9.777], [0.376, 8.959, 7.473], [8.032, 5.595, 7.723], [9.531, 3.603, 8.283], [0.558, 3.048, 8.305], [3.46, 4.846, 8.304], [6.916, 9.828, 6.021], [4.731, 2.685, 12.317], [5.743, 1.062, 10.285], [0.179, 8.973, 5.874], [4.008, 6.889, 5.038], [3.392, 2.081, 8.326], [5.607, 4.732, 5.408], [1.327, 4.18, 10.938], [7.649, 8.38, 6.213], [3.836, 6.4, 8.181], [9.908, 4.815, 5.903], [5.872, 1.86, 5.759], [9.544, 0.151, 10.938], [5.21, 6.528, 7.33], [1.134, 8.069, 9.838], [8.262, 2.6, 11.58], [7.77, 8.082, 7.824], [5.382, 6.784, 10.698], [0.916, 5.512, 10.144], [9.162, 8.438, 5.576], [3.307, 0.58, 7.703], [7.918, 6.794, 8.778], [9.595, 1.67, 11.586], [8.314, 4.11, 12.101], [0.934, 4.253, 5.797], [0.507, 3.92, 12.294], [4.21, 3.451, 8.589], [7.193, 1.197, 9.498], [5.147, 10.545, 12.647], [0.995, 9.391, 8.917], [5.756, 9.054, 12.843], [0.987, 2.714, 5.176], [4.959, 8.191, 14.004], [1.383, 4.032, 7.326], [1.86, 5.415, 5.164], [4.829, 0.07, 7.452], [1.156, 3.012, 9.814], [7.752, 2.63, 10.035], [2.594, 0.757, 6.248], [7.766, 3.491, 6.244], [7.139, 1.786, 12.445], [0.278, 0.039, 5.368], [2.464, 6.873, 5.634], [8.114, 10.524, 10.143], [0.528, 1.597, 7.557], [0.159, 6.914, 10.416], [1.073, 1.298, 6.027], [0.297, 0.351, 15.738], [5.875, 4.284, 14.513], [6.18, 5.321, 18.824], [2.766, 9.082, 23.142], [1.296, 9.085, 21.749], [6.03, 8.133, 17.304], [9.266, 9.093, 21.542], [2.768, 2.08, 23.142], [5.883, 9.05, 19.167], [5.315, 0.401, 19.913], [2.423, 7.348, 20.083], [1.62, 0.334, 23.563], [5.202, 3.779, 19.898], [2.767, 5.578, 23.14], [10.684, 3.832, 22.026], [10.644, 3.894, 19.85], [8.021, 5.584, 23.126], [4.065, 7.331, 23.512], [5.43, 7.333, 22.036], [0.839, 8.92, 16.14], [4.064, 0.331, 23.517], [9.689, 8.385, 17.298], [1.555, 2.404, 14.27], [9.696, 9.584, 12.101], [9.267, 2.083, 21.544], [1.54, 5.483, 17.997], [1.299, 5.581, 21.743], [5.428, 0.332, 22.039], [2.726, 5.462, 19.658], [3.713, 4.048, 16.214], [7.606, 6.269, 12.839], [7.88, 10.02, 16.15], [4.013, 9.086, 21.556], [9.605, 2.939, 15.121], [7.829, 9.236, 18.79], [6.27, 4.271, 17.181], [10.607, 0.335, 19.958], [6.542, 9.084, 21.743], [5.431, 3.832, 22.036], [9.146, 1.381, 16.203], [2.65, 3.33, 19.492], [6.544, 2.081, 21.75], [7.754, 4.454, 19.636], [10.686, 7.333, 22.025], [9.778, 9.116, 19.274], [9.317, 7.336, 23.494], [6.874, 0.33, 23.561], [8.019, 9.084, 23.128], [9.27, 5.585, 21.541], [2.621, 9.234, 19.557], [1.62, 3.833, 23.563], [9.316, 0.335, 23.505], [4.016, 2.079, 21.556], [1.162, 9.253, 18.257], [4.295, 8.578, 16.044], [5.508, 10.168, 15.808], [8.022, 2.082, 23.132], [10.682, 0.335, 22.029], [4.064, 3.828, 23.512], [9.086, 8.022, 13.142], [0.931, 2.063, 19.084], [6.544, 5.584, 21.742], [6.875, 3.836, 23.557], [1.623, 7.33, 23.558], [10.174, 7.276, 19.911], [9.315, 3.834, 23.497], [9.375, 5.404, 19.442], [4.016, 5.579, 21.556], [5.944, 6.226, 14.209], [1.298, 2.084, 21.747], [6.876, 7.334, 23.556], [5.73, 7.24, 19.914], [9.749, 1.882, 17.926], [4.533, 6.488, 15.696], [1.474, 5.107, 15.199], [5.375, 3.112, 15.97], [2.688, 9.925, 15.577], [2.806, 5.651, 16.566], [2.346, 1.345, 15.59], [4.02, 9.099, 18.197], [4.076, 5.745, 18.266], [1.88, 1.995, 17.244], [7.439, 7.014, 15.317], [6.933, 1.629, 15.867], [2.826, 4.333, 11.521], [0.377, 3.973, 14.188], [9.405, 5.246, 13.902], [6.693, 0.242, 15.907], [2.658, 0.827, 19.556], [10.186, 8.193, 14.735], [4.833, 2.1, 17.73], [7.873, 7.95, 16.854], [4.11, 1.798, 15.194], [8.025, 6.445, 18.069], [5.104, 5.539, 11.854], [4.2, 2.096, 19.431], [8.455, 5.18, 12.936], [2.393, 7.563, 16.277]]}, "run_times": ["melt and quench of 2 cells with the learned potential PET-MAD, 64 runs (170 atoms): 2,229 to 7,857 s each on 4 vCPUs (AMD EPYC, Intel Xeon).", "r²SCAN relaxation, 128 runs (170 atoms): 117 to 1,176 s each on 16 vCPUs (AMD EPYC, Intel Xeon).", "HSE06 single point, 4 runs (170 atoms): 427 to 1,407 s each on 16 vCPUs (AMD EPYC, Intel Xeon)."]}